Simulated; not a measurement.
{"formula": "KAuNpS3", "space_group": "Cmcm", "property": "Mössbauer parameters", "of": {"nucleus": "237Np"}, "method": {"name": "r²SCAN+rVV10", "program": "dft", "known_error": "In our tests its isomer shifts missed 6 measured ones by 6 mm/s on average, of a range of 92."}, "notes": ["The parameters are for atoms at rest. They are calculated with harder PAW data than usual. Velocities are for the γ ray of 59.54 keV. The coupling is eQVzz, for the ground level's tabulated quadrupole moment Q of +3886 mb (Stone, IAEA, INDC(NDS)-0833, 2021).", "The isomer shift is against NpAl₂, from the density at the nucleus by a straight line that is fitted to the measured shifts of 6 sites. So few sites, of which only one is in a metal, make the known error itself unsure. The one of Np(VI) was missed by 16 mm/s when it was left out of the fit. We haven't compared this nucleus's calculated couplings with measured ones.", "Spin–orbit coupling is left out, which can move the gradients at and beside Au and Np. In our tests it moved some heavy elements' by next to nothing, and Bi's in Bi₂Se₃ by over half.", "The gradients are those of the magnetic state, whose order, uneven filling of the orbitals or slight distortion can give a site a gradient or an asymmetry that the structure's symmetry forbids.", "The remaining notes are on the crystal's structure and ground state.", "A partly filled 5f shell has several states in r²SCAN, and a calculation can end in one that is up to 0.1 eV per atom above the lowest, with another gap and another ranking of the magnetic orders.", "The ground state's moments on neptunium are the spins alone, without the orbital moments that spin–orbit coupling brings. The real moments on neptunium, and their order, may be quite different, or they may vanish.", "r²SCAN puts the filled 5f levels of neptunium too high and the empty ones too low, so the real gap may be much wider than r²SCAN's.", "With spin–orbit coupling a gap in r²SCAN+rVV10 is usually too narrow, so it needn't be nearer the real one than the gap without.", "r²SCAN+rVV10 can choose the wrong magnetic order, or give one to a crystal that really has none."], "structure": {"cell": {"a": 4.056, "b": 13.873, "c": 10.331}, "sites": [["K", "4c", 0, 0.2606, 0.25], ["Au", "4c", 0, 0.5576, 0.25], ["Np", "4a", 0, 0, 0], ["S", "4c", 0, 0.9377, 0.25], ["S", "8f", 0, 0.3706, 0.5386]], "relaxed_in": "r²SCAN+rVV10", "starting_structure": "a calculated one from the Alexandria database"}, "values": {"sites": {"Np": {"isomer_shift_mm_per_s": 2, "quadrupole_coupling_mm_per_s": null}}}, "ground_state": {"method": "r²SCAN+rVV10", "program": "dft", "energy_above_hull_meV_per_atom": 0, "magnetic_order": "antiferromagnetic"}, "notes_on_the_results": {"notes": ["At Np the calculation gives a quadrupole coupling eQVzz of +39.03 mm/s, from Vzz = +19.9 at 56° to its shortest bond (to S) and η = 0.21, with Vzz in 10²¹ V/m².", "No quadrupole coupling is given as a value, since the f shell may be partly filled, and this calculation can't be relied on for which of its orbitals are filled.", "No hyperfine field is given, since at Np it usually comes mostly from the 5f electrons' orbital moment, which needs spin–orbit coupling."]}, "run_times": {"this_property": ["r²SCAN+rVV10 single point with electric field gradients (24 atoms, 72 k-points, spin-polarised, 800 eV cutoff): 7.2 min on 32 vCPUs (Intel Xeon)."]}}